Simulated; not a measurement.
{"formula": "BaMn(CO3)F2", "space_group": "P6_3/m", "property": "lattice thermal conductivity", "of": {"temperature_K": 300}, "method": {"name": "the phonons' Boltzmann equation with three-phonon, four-phonon and isotope scattering but none by spins, and wave-like tunnelling between branches, on forces from r²SCAN+U", "program": "The DFT code, phono3py 4.13 and FourPhonon 1.3, with our own scripts for the force constants", "known_error": "In our test of r²SCAN near 300 K on 7 crystals with such strongly damped phonons, it was typically a factor of 1.4 from the measured value, and mostly too low. None of those was a metal or a magnet, or held hydrogen."}, "notes": ["The conductivity is a mean over directions, for the perfect lattice as it is at 0 K, whether or not that survives to this temperature.", "The force constants were fitted to the forces in 44 randomly displaced supercells, with Born charges found by perturbation theory with PBEsol+U, on the crystal as relaxed in that, with a U of 3.9 eV on Mn.", "The strongest bonds set the cubic forces' share, which says little of a loosely held atom.", "The carriers' medians are weighted by the heat that each mode carries, and that of the free path needn't be the product of the other two. These medians follow whichever modes still carry the heat, so more scattering can raise them.", "Branches are counted from the lowest at each wavevector.", "The phonons' mesh has 405 wavevectors, and a listed mode's share of the heat is that of all its equivalent wavevectors together. The modes nearest Γ also stand for the longer waves that the mesh misses, so their shares, and those of the lowest frequencies, depend on the mesh.", "Tunnelling between branches is in the conductivity, and is left out of the shares of the heat and of the medians.", "The grains' walls are taken to scatter every phonon. The values by axis within one grain have the bulk crystal's tunnelling.", "The heat capacity and the diffusivity too are the vibrations' alone.", "Wavevectors q are in the reciprocal axes of the conventional cell.", "The remaining notes are on the crystal's structure and ground state.", "In our tests on oxides of divalent Mn or Ni, the gap in r²SCAN with a U was mostly too narrow, by up to 1.8 eV.", "r²SCAN+U can choose the wrong magnetic order, or give one to a crystal that really has none."], "caution": "Some of these results are doubtful; see the notes after them.", "values": {"conductivity_W_per_m_K": 1.4, "conductivity_by_axis_W_per_m_K": {"a": 1.3, "b": 1.3, "c": 1.5}, "isotopically_pure_conductivity_W_per_m_K": 1.4, "conductivity_in_100_nm_grains_W_per_m_K": 1.3, "conductivity_by_axis_within_one_100_nm_grain_W_per_m_K": {"a": 1.2, "b": 1.2, "c": 1.3}, "frequency_below_which_heat_is_carried_in_100_nm_grains_cm-1": {"50%": 62, "90%": 273}, "percent_of_heat_by_the_lowest_three_branches_in_100_nm_grains": 51, "lattice_thermal_diffusivity_mm2_per_s": 0.59, "isochoric_heat_capacity_MJ_per_m3_K": 2.39, "heat_carriers": {"median_free_path_nm": 6.4, "median_speed_km_per_s": 2.4, "median_lifetime_ps": 2.6, "percent_of_heat_capacity_that_carries_half_the_heat": 1.1}, "frequency_below_which_heat_is_carried_cm-1": {"50%": 54, "90%": 270}, "percent_of_heat_by_frequency_cm-1": {"0 to 50": 41, "50 to 100": 32, "100 to 150": 7, "150 to 200": 2, "200 to 250": 5, "250 to 300": 9, "300 to 350": 1, "over 350": 4}, "percent_of_heat_by_branch": {"1": 16, "2": 23, "3": 18, "4": 3, "5": 10, "6": 3, "7 to 48": 28}, "modes_that_carry_the_most_heat": [{"branch": 3, "at": "q = (1/9, 0, 1/5)", "equivalent_wavevectors": 12, "frequency_cm-1": 51, "speed_km_per_s": 4.3, "lifetime_ps": 3.7, "percent_of_heat": 5.8}, {"branch": 2, "at": "q = (1/9, 0, 0)", "equivalent_wavevectors": 6, "frequency_cm-1": 23, "speed_km_per_s": 2.6, "lifetime_ps": 15, "percent_of_heat": 5.2}, {"branch": 3, "at": "q = (0, 0, 1/5)", "equivalent_wavevectors": 2, "frequency_cm-1": 29, "speed_km_per_s": 4.2, "lifetime_ps": 19, "percent_of_heat": 4.9}, {"branch": 3, "at": "q = (1/9, 0, 0)", "equivalent_wavevectors": 6, "frequency_cm-1": 43, "speed_km_per_s": 4.5, "lifetime_ps": 3.9, "percent_of_heat": 4.3}, {"branch": 2, "at": "q = (1/9, 0, 1/5)", "equivalent_wavevectors": 12, "frequency_cm-1": 29, "speed_km_per_s": 2.4, "lifetime_ps": 8.1, "percent_of_heat": 4.1}, {"branch": 5, "at": "q = (1/9, 0, 2/5)", "equivalent_wavevectors": 12, "frequency_cm-1": 69, "speed_km_per_s": 3.7, "lifetime_ps": 3.4, "percent_of_heat": 3.3}, {"branch": 1, "at": "q = (1/9, 0, 1/5)", "equivalent_wavevectors": 12, "frequency_cm-1": 28, "speed_km_per_s": 2.4, "lifetime_ps": 6.2, "percent_of_heat": 3.0}, {"branch": 1, "at": "q = (0, 0, 1/5)", "equivalent_wavevectors": 2, "frequency_cm-1": 18, "speed_km_per_s": 2.6, "lifetime_ps": 25, "percent_of_heat": 2.5}], "heat_capacity_weighted_anharmonic_linewidth_percent_of_frequency": 6.7, "cubic_forces_at_classical_thermal_displacements_percent_of_harmonic": 15, "four_phonon_percent_of_heat_carrying_phonons_scattering": 15, "tunnelling_percent_of_conductivity": 24}, "structure": {"cell": {"a": 4.916, "c": 9.856}, "sites": [["Ba", "2b", 0, 0, 0], ["Mn", "2c", "1/3", "2/3", 0.25], ["C", "2d", "2/3", "1/3", 0.25], ["O", "6h", 0.373, 0.128, 0.25], ["F", "4f", "1/3", "2/3", 0.042]], "relaxed_in": "r²SCAN+U (U = 1.7 eV on Mn)", "starting_structure": "a measured one from the Crystallography Open Database"}, "ground_state": {"method": "r²SCAN+U", "program": "dft", "energy_above_hull_meV_per_atom": 7, "magnetic_order": "antiferromagnetic"}, "notes_on_the_results": {"notes": ["The forces are those of the antiferromagnetic state that was calculated, at 0 K. Its spins then have less symmetry than the crystal, so the fit averages the force constants over their domains, and misses the harmonic forces by 0.6%. Heat that the spins carry is left out, and so is their scattering of phonons. That scattering would lower the lattice's part, above all where the spins are disordered. In our test at 300 K, MnF₂, MnO and MnTe, and NiO and Fe₂O₃ with a U, came out at 0.7 to 1.4 times their measured conductivities, but Cr₂O₃ at 3.4 times.", "The conductivity would be 16% higher without four-phonon scattering, and unchanged in the relaxation-time approximation.", "Our own correction for the longest sound waves, which phono3py's mesh samples poorly, gives 11% of the conductivity.", "Tunnelling isn't calculated again for the mean values without four-phonon scattering, with one isotope of each element and in grains, but is held at 0.33 W/(m K).", "By the fitted force constants, the lowest optical mode at Γ is 69 cm⁻¹, moving the atoms mostly perpendicular to c, with 97% of its kinetic energy on Ba; and the lowest mode of the waves that double the cell, at M, is 41 cm⁻¹, with 35% of its kinetic energy on Ba, 32% on Mn and 24% on O.", "At 300 K its phonons are strongly damped. Heat then also shifts their frequencies, which is left out, and can change the value by a third or more.", "A separate calculation of its harmonic spectrum, by frozen waves, found no imaginary mode at its own wavevectors."]}, "run_times": {"this_property": ["Drawing of randomly displaced supercells: 3 s on 4 vCPUs (AMD EPYC).", "r²SCAN+U single point, 48 runs (spin-polarised): from 20 s (96 atoms, 3 k-points) to 87 s (128 atoms, 3 k-points) on 16 vCPUs, summing to 32 min.", "PBEsol+U single point (32 atoms, 24 k-points, spin-polarised): 23 s on 4 vCPUs (AMD EPYC).", "PBEsol+U single point (32 atoms, 108 k-points, spin-polarised): 18 s on 16 vCPUs (AMD EPYC).", "PBEsol+U relaxation (32 atoms, 24 k-points, spin-polarised, 6 steps): 15 s on 16 vCPUs (AMD EPYC).", "PBEsol+U single point with band energies, 3 runs (32 atoms, 108 k-points, spin-polarised): from 26 s (bands at 27 k-points) to 45 s (bands at 75 k-points) on 16 vCPUs (AMD EPYC), summing to 98 s.", "PBEsol+U DFPT permittivity and Born charges with their ground state (32 atoms, 24 k-points, spin-polarised): 2.9 min on 16 vCPUs (AMD EPYC).", "phono3py and FourPhonon, phonon Boltzmann transport with three-phonon scattering and randomly sampled four-phonon processes, after a fit of force constants to given forces (16 atoms, 405 three-phonon q-points): 6.3 min on 16 vCPUs (AMD EPYC).", "Together these used 12 vCPU-hours."]}}